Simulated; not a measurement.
{"formula": "LaAg3F6", "space_group": "P2_1/c", "property": "relaxed structure and formation energy", "method": {"name": "r²SCAN", "program": "dft", "known_error": "On oxides and halides in our tests, it missed measured formation enthalpies by 0.07 eV per atom and volumes by 1% on average. Its competing phases and elements may have used any of our builds. Put on one zero, their energies agreed within 0.13 meV per atom in nine of ten, but about one magnetic run in fifty ended in another state."}, "notes": ["The hull is built from a list of measured and predicted phases of these elements, in the same method. Most of those were relaxed by a learned potential and then loosely by DFT, which in a few left the potential's cell as it was.", "In our tests the cohesive energies of 22 transition metals missed by 0.4 eV per atom on average, and a compound carries its elements' errors in proportion.", "A label such as Ag1 counts that element's sites, in the structure's order.", "The formation energy is relative to fcc Ag, double hcp La and F₂ molecules.", "Our list of phases has no other structure of this formula, so none was compared.", "r²SCAN puts Cu's and Ag's filled d levels too high, so such a compound's gap is typically 1 to 2 eV too narrow, and can close."], "caution": "Some of these results are doubtful; see the notes after them.", "structure": {"cell": {"a": 7.295, "b": 5.592, "c": 7.894, "beta": 112.22}, "sites": [["Ag", "2a", 0, 0, 0], ["Ag", "4e", 0.1524, 0.0109, 0.675], ["La", "2d", 0.5, 0, 0.5], ["F", "4e", 0.162, 0.1633, 0.3705], ["F", "4e", 0.239, 0.707, 0.4529], ["F", "4e", 0.4461, 0.2356, 0.2191]], "relaxed_in": "r²SCAN", "before_relaxation": {"source": "a calculated one from the Alexandria database", "space_group": "P2_1/c", "cell": {"a": 6.222, "b": 6.243, "c": 10.925, "beta": 122.91}, "sites": [["Ag", "2a", 0, 0, 0], ["Ag", "4e", 0.2169, 0.0531, 0.7342], ["La", "2d", 0.5, 0, 0.5], ["F", "4e", 0.1281, 0.1784, 0.4465], ["F", "4e", 0.2308, 0.7016, 0.4003], ["F", "4e", 0.4097, 0.1063, 0.2701]]}}, "values": {"formation_energy_eV_per_atom": -2.401, "energy_above_hull_meV_per_atom": 98, "cohesive_energy_eV_per_atom": 4.18, "band_gap_eV": 1.85, "gap_is_direct": true, "least_direct_gap_eV": 1.85, "density_g_per_cm3": 6.42, "volume_Å3_per_atom": 14.91, "magnetic_order": "none", "dimensions_of_bonding": 3, "is_polar": false, "nearest_neighbours_Å": {"Ag–F": 2.24, "La–F": 2.42}, "neighbours": {"Ag1": "6 F (2 at 2.24, 2 at 2.63 and 2 at 2.86 Å, the nearest two 180° apart) and 6 Ag (2 at 3.08, 2 at 3.16 and 2 at 3.19 Å) [AgF₆ octahedron, uneven bonds, angles 73 to 107°; 2 more F at 3.33 Å]", "Ag2": "6 F at 2.37 to 2.68 Å and 4 Ag at 2.82 to 3.19 Å [2 more F at 3.05 to 3.08 Å]", "La": "8 F at 2.42 to 2.48 Å [LaF₈ cube]", "F1": "5 Ag at 2.37 to 2.86 Å and 1 La at 2.46 Å", "F2": "3 Ag (1 at 2.24, 1 at 2.38 and 1 at 2.68 Å) and 1 La at 2.43 Å", "F3": "2 La at 2.42 and 2.48 Å and 1 Ag at 2.48 Å"}, "shortest_distances_of_other_pairs_Å": {"Ag–La": 3.32}, "lowest_mixture_of_other_formulas": [{"formula": "AgF", "space_group": "P6_3/mmc", "share_of_atoms": 0.6, "formation_energy_eV_per_atom": -1.159, "structure_is_from": "our own calculations"}, {"formula": "LaF3", "space_group": "P-3c1", "share_of_atoms": 0.4, "formation_energy_eV_per_atom": -4.508, "structure_is_from": "the Materials Project"}], "energy_above_that_mixture_meV_per_atom": 98}, "notes_on_the_results": {"notes": ["DFT reaches this structure both by itself and after a learned potential has taken the relaxation's first steps. No distortion of lower symmetry was looked for, except any that an order of spins or orbitals brings, so the crystal may be unstable against one.", "The crystal's relaxation moved far from the starting structure.", "Through its 6 F, Ag1 shares faces with 2 Ag, edges with 4 Ag, and corners with 6 Ag (Ag–F–Ag 124 to 135°) and 6 La. Through its 6 F, Ag2 shares faces with 1 Ag and 1 La, edges with 3 Ag and 1 La, and corners with 7 Ag (Ag–F–Ag 115 to 152°) and 2 La. Through its 8 F, La shares faces with 2 Ag, edges with 2 Ag, and corners with 10 Ag and 4 La.", "The AgF in the mixture lies 20 meV per atom below a measured form, which is in space group Fm-3m (COD 9008598).", "No moments survive from a start with parallel spins.", "The band gap is direct, at Γ. The valence bands are as high at a point near k = (0.37, 0.12, −0.01), to within 0.01 eV. Here k is in the reciprocal axes of the conventional cell."]}, "run_times": {"relaxation_and_ground_state": ["The learned potential PET-MAD, first guess at the structure, which DFT may not use (20 atoms): 15 s on 4 vCPUs (AMD EPYC).", "r²SCAN single point, 2 runs (20 atoms, spin-polarised): 24 s (24 k-points) and 25 s (36 k-points) on 4 vCPUs (AMD EPYC).", "r²SCAN single point (20 atoms, 144 k-points): 12 s on 16 vCPUs (AMD EPYC).", "r²SCAN relaxation, 5 runs (20 atoms): from 7 s (24 k-points, 2 steps) to 22 s (36 k-points, 15 steps) on 16 vCPUs (AMD EPYC), summing to 63 s.", "r²SCAN single point with band energies (20 atoms, 36 k-points, bands at 92 k-points): 13 s on 16 vCPUs (AMD EPYC).", "r²SCAN single point with band energies, 2 runs (20 atoms, 36 k-points): 15 s (bands at 22 k-points) and 16 s (bands at 17 k-points) on 4 vCPUs (AMD EPYC).", "Together these used 30 vCPU-minutes."]}}